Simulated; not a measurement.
{"formula": "Eu2W3O12", "space_group": "C2/c", "property": "relaxed structure and ground state", "method": {"name": "r²SCAN+D3", "program": "dft", "in_general": "The crystal is relaxed with density functional theory in a plane-wave PAW code, using r²SCAN+D3, with spin. That is r²SCAN, a meta-GGA functional, with the D3(BJ) correction for dispersion forces. DFT starts from a learned potential's guess (PET-MAD or PET-OMat) where that lies near the starting structure, and from the starting structure too where the guess goes far. A few collinear magnetic orders are tried wherever a moment survives, and the relaxation keeps the starting symmetry unless such an order lowers it. All this is at 0 K, for perfectly ordered crystals, without zero-point energy, spin–orbit coupling or a Hubbard U. D3 adds an attraction between pairs of atoms, whose strength goes by their elements and their numbers of neighbours. It is used with Becke–Johnson damping and without its three-body term. D4 has one, but its pair terms differ too, since they depend on charges and have other fitted numbers. In the binding between layers, chains or molecules, that difference outweighed the triples in about half of 38 crystals that we compared. For some elements the pairs' strength can change abruptly with the number of neighbours, which put steps of up to 75 meV per atom in the energies of their measured crystals as we scaled the cells. Such steps turned up with Cr, Mn, Fe, Co, Ni, Ge, Mo, Tc, Ru, Pd, In, Sn, W, Re, Tl and Pb, though seldom with some of them.", "caveats": ["r²SCAN puts Eu's filled 4f levels too high, which narrows the gap of a compound of divalent Eu or closes it, and its volume can be 5% too small. It also binds trivalent Eu too weakly, by about 0.6 eV for each Eu atom beyond its usual error, in our test against measurement."]}, "notes": ["r²SCAN puts Eu's filled 4f levels too high, which narrows the gap of a compound of divalent Eu or closes it, and its volume can be 5% too small. It also binds trivalent Eu too weakly, by about 0.6 eV for each Eu atom beyond its usual error, in our test against measurement.", "The dispersion term of r²SCAN+D3 can change abruptly with an atom's number of neighbours. As we scaled measured crystals' cells, this put steps of up to 8 meV per atom in the energies of some with W. We didn't check this crystal or its elements' references for such a step. One could make its cell and energy wrong."], "caution": "Some of these results are doubtful; see the notes after them.", "structure": {"cell": {"a": 7.643, "b": 11.344, "c": 11.457, "beta": 109.31}, "sites": [["Eu", "8f", 0.1648, 0.1236, 0.0931], ["W", "4e", 0, 0.8682, 0.25], ["W", "8f", 0.1464, 0.3919, 0.5551], ["O", "8f", 0.0552, 0.2833, 0.4431], ["O", "8f", 0.0552, 0.4647, 0.9185], ["O", "8f", 0.1248, 0.2108, 0.8902], ["O", "8f", 0.137, 0.0444, 0.4551], ["O", "8f", 0.1698, 0.0419, 0.7222], ["O", "8f", 0.2271, 0.3153, 0.6989]], "relaxed_in": "r²SCAN+D3", "starting_structure": "a measured one from the Crystallography Open Database", "before_relaxation": {"space_group": "C2/c", "cell": {"a": 7.676, "b": 11.463, "c": 11.396, "beta": 109.63}, "sites": [["Eu", "8f", 0.1662, 0.1232, 0.0934], ["W", "4e", 0, 0.8682, 0.25], ["W", "8f", 0.1452, 0.3935, 0.5507], ["O", "8f", 0.052, 0.286, 0.442], ["O", "8f", 0.053, 0.459, 0.923], ["O", "8f", 0.132, 0.208, 0.888], ["O", "8f", 0.141, 0.05, 0.462], ["O", "8f", 0.161, 0.045, 0.721], ["O", "8f", 0.222, 0.32, 0.695]]}}, "values": {"volume_Å3_per_atom": 13.78, "density_g_per_cm3": 7.42, "formation_energy_eV_per_atom": -2.66, "band_gap_eV": 0.67, "least_direct_gap_eV": 0.68, "magnetic_order": "ferromagnetic", "net_spin_moment_μB_per_formula_unit": 12.0, "largest_atomic_spin_moment_μB": 5.95}, "measured": ["Measured at an unlisted temperature: a = 7.676 Å, b = 11.463 Å, c = 11.396 Å and β = 109.63° (Templeton and Zalkin, Acta Crystallographica 16, 762, 1963; COD 2310499). The relaxed volume is 0.7% smaller. In the measured cell, the relaxed fractional coordinates put every atom within 0.10 Å of its measured place."], "notes_on_the_results": {"notes": ["Relaxed Eu₂W₃O₁₂: space group C2/c, 34 atoms in the primitive cell, 13.78 Å³ per atom, 7.42 g/cm³", "Neighbours: Eu has 8 O at 2.35 to 2.45 Å [EuO₈ triangular dodecahedron]. W1 has 4 O (2 at 1.76 and 2 at 1.81 Å) [WO₄ tetrahedron, angles 104 to 121°]. W2 has 5 O (4 at 1.75 to 1.86 and 1 at 2.20 Å). O1, O5 and O6 have 1 W at 1.75 to 1.78 Å and 1 Eu at 2.35 to 2.41 Å. O2 has 2 W at 1.86 and 2.20 Å and 1 Eu at 2.41 Å. O3 and O4 have 1 W at 1.81 to 1.85 Å and 2 Eu at 2.36 to 2.45 Å. The shortest W–W distance is 3.28 Å, Eu–W 3.67 Å and Eu–Eu 3.90 Å.", "Formation energy: −2.660 eV per atom, from distorted bcc Eu (space group Cmme, antiferromagnetic in r²SCAN+D3), bcc W (space group Im-3m) and O₂ molecules.", "A moment of about 6 μB marks Eu as trivalent, or nearly so. The real trivalent ion has no moment in its ground state, since its orbital moment, which is left out here, cancels its spin. r²SCAN+D3 also puts its one empty majority-spin 4f level at or just above the Fermi level, which closes any real gap or makes it far too narrow.", "Magnetism: undecided, since the lowest states are too close to rank with confidence. One has a net moment of 6.0 μB per formula unit, and the results here are for another, which is ferromagnetic, with a net moment of 12.00 μB per formula unit (μ₀M = 0.597 T). The moments within atomic spheres, whose radii are about 0.4 of each atom's shortest bond and so grow with it, are Eu 5.95, O4 −0.03 μB.", "This is the lowest state found from ten collinear starts. On the structure relaxed from parallel spins, rougher runs with fewer k-points give the states these energies in meV per Eu, by the share of Eu–Eu pairs that are opposed: parallel, 0; all at 3.90 Å, none at 4.04 Å and none at 5.03 Å, +0.2; all at 3.90 Å, all at 4.04 Å and none at 5.03 Å, +0.4; none at 3.90 Å, all at 4.04 Å and none at 5.03 Å, +0.4. In the rougher runs, an opposed order at +0.4 meV per Eu has a gap in r²SCAN+D3 that is 0.11 eV wider than parallel spins'. The list leaves out further states, from +0.4 up.", "Band gap (r²SCAN+D3): 0.67 eV, indirect, from a point near k = (0.67, 0, −0.11) to a point near k = (0.44, 0, −0.45). Both edges belong to the majority spin. The least direct gap within one spin is 0.68 eV, at a point near k = (0.5, 0, −0.33). Here k is in the reciprocal axes of the conventional cell."], "on_the_method": {"caveats": ["A moment of about 6 μB marks Eu as trivalent, or nearly so. The real trivalent ion has no moment in its ground state, since its orbital moment, which is left out here, cancels its spin. r²SCAN+D3 also puts its one empty majority-spin 4f level at or just above the Fermi level, which closes any real gap or makes it far too narrow."]}}, "run_times": {"this_calculation": ["The learned potential PET-OMat, first guess at the structure, which DFT may not use (34 atoms): 14 s on 4 vCPUs (Intel Xeon).", "r²SCAN+D3 single point, 17 runs (spin-polarised): from 38 s (34 atoms, 30 k-points, light settings) to 5.5 min (34 atoms, 96 k-points) on 16 vCPUs, summing to 32 min.", "r²SCAN+D3 relaxation (34 atoms, 45 k-points, spin-polarised, 12 steps): 6.2 min on 16 vCPUs (AMD EPYC).", "r²SCAN+D3 single point with band energies, 2 runs (34 atoms, 96 k-points, spin-polarised): 2.5 min (bands at 35 k-points) and 4.2 min (bands at 118 k-points) on 16 vCPUs (AMD EPYC).", "s-dftd3, D3 dispersion energies at several volumes (34 atoms): 1 s on 4 vCPUs (AMD EPYC).", "Together these used 12 vCPU-hours."]}}